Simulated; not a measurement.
{"formula": "V2PtSi2", "space_group": "P4/mbm", "property": "plasma frequency and Fermi velocity", "method": {"name": "r²SCAN", "program": "The DFT code and BoltzTraP2 26.3.1", "known_error": "In our tests on 28 metals, its plasma frequencies missed the measured ones by 13% in the median and were mostly too high, most of all in the magnets Fe and FeSn, at 1.7 and 2.6 times the measured."}, "notes": ["BoltzTraP2 interpolated the bands from 189 irreducible k-points. The sums over the Fermi surface are at 300 K, without spin–orbit coupling. The plasma frequency is Drude's, unscreened. All electrons are taken to have one mean free path λ, which isn't calculated. Correlations that make electrons heavier are left out.", "These are the figures of the magnetic order that is given, and can change much with that order.", "The remaining notes are on the crystal's structure and ground state.", "r²SCAN can give a metal moments that are too large, or that the real one lacks, and can choose the wrong order.", "r²SCAN's large moments on V made several metals' volumes over 5% too large in our tests."], "caution": "Some of these results are doubtful; see the notes after them.", "values": {"plasma_frequency_eV": 0.55, "rms_fermi_velocity_1e5_m_per_s": 1.11, "resistivity_times_mean_free_path_1e-16_ohm_m2": 201, "lowest_plasma_frequency_eV": 0.5, "highest_plasma_frequency_eV": 0.57, "resistivity_times_mean_free_path_along_best_axis_1e-16_ohm_m2": 197, "resistivity_times_mean_free_path_along_worst_axis_1e-16_ohm_m2": 203}, "structure": {"cell": {"a": 6.109, "c": 3.777}, "sites": [["V", "4g", 0.1646, 0.6646, 0], ["Pt", "2b", 0, 0, 0.5], ["Si", "4h", 0.367, 0.867, 0.5]], "relaxed_in": "r²SCAN", "starting_structure": "a calculated one from the Alexandria database"}, "ground_state": {"method": "r²SCAN", "program": "dft", "energy_above_hull_meV_per_atom": 58, "magnetic_order": "antiferromagnetic"}, "notes_on_the_results": {"notes": ["The plasma frequency is 0.57 eV in the ab plane and 0.50 along c, with a root mean square of 0.55. On their own k-mesh, these sums have 0.13 states per eV and atom at the Fermi level.", "The resistivity times λ is 203 × 10⁻¹⁶ Ω m² in the ab plane and 197 along c, with a harmonic mean of 201.", "In this method it has few carriers, whose number rests on a slight overlap of the bands, so these figures are only rough."]}, "run_times": {"this_property": ["r²SCAN single point with band energies, 5 runs (20 atoms, 320 k-points, spin-polarised): from 15 s (bands at 39 k-points) to 2.3 min (bands at 320 k-points) on 16 vCPUs, summing to 4.5 min.", "BoltzTraP2, band interpolation and Boltzmann transport, 3 runs (20 atoms, 12 bands): from 5 s (39 irreducible k-points) to 7 s (189 irreducible k-points) on 4 vCPUs (AMD EPYC), summing to 17 s.", "Together these used 73 vCPU-minutes."]}}